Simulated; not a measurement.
{"formula": "LuVO4", "space_group": "I4_1/a", "property": "point defect", "of": {"defect": "interstitial O"}, "method": {"name": "r²SCAN supercell at one k-point, searched from several starting structures in PBEsol, corrected for its size, and set against HSE06's band edges", "program": "VASP 6.6.1, with our DFT code for the band edges and the permittivity, and pydefect 0.10.1 for the correction", "known_error": "This sort of defect wasn't checked systematically, but donors' levels deeper than 0.1 eV were 0.4 eV from measured ones on average, and anion vacancies' 0.6 eV; formation energies were 0.5 eV off for Schottky and Frenkel pairs, nearly all in halides, and a like calculation of neutral oxygen vacancies was 0.8 eV off."}, "notes": ["Charges from +2 to −2 were calculated, in a supercell of 60 atoms whose images lie 9.6 Å apart. There, at one mean-value k-point, away from Γ, VASP relaxed 16 defect structures with PBEsol, and then, with r²SCAN, the best at each charge that the defect held. A relaxation stops, often at its first step in the second functional, once it is predicted to gain under 4 meV more in the first or 8 meV in the second, and that gain is counted. One that runs out of steps may have up to 50 meV left. The size correction (after Kumagai and Oba) uses a static permittivity of 12.2 to 17.7 by axis.", "O₂ is taken as no richer than at 1000 K and 1 bar, and all else is at 0 K.", "The remaining notes are on the crystal's structure and ground state.", "A real form can lie above another if it is made at high pressure or temperature. DFT can also misrank two forms, as r²SCAN puts rutile above anatase, and hcp Co above bcc.", "In our tests on thirteen oxides of pentavalent V, the gap in r²SCAN was from 13% narrower than the measured one to 30% wider, and more often wider."], "values": {"host_band_gap_eV": 4.17, "stable_charges": [2, 1, 0, -2], "transition_levels": [{"charges": "+2/+1", "above_valence_band_eV": 0.61, "below_conduction_band_eV": 3.56}, {"charges": "+1/0", "above_valence_band_eV": 1.16, "below_conduction_band_eV": 3.02}, {"charges": "0/-2", "above_valence_band_eV": 2.77, "below_conduction_band_eV": 1.4}], "formation_energy_with_fermi_level_at_valence_band_top_eV": {"+2": 1.34, "+1": 1.95, "0": 3.11, "-1": 6.06, "-2": 8.65}, "formation_energy_with_fermi_level_in_mid_gap_eV": 3.11, "growth_for_these_energies": {"favours_the_defect": "most", "chemical_potentials_from_elements_at_0_K_eV": {"O": -1.1}, "in_equilibrium_with": ["O₂ gas at 1000 K and 1 bar"]}, "opposite_growth": {"chemical_potentials_from_elements_at_0_K_eV": {"O": -3.02}, "in_equilibrium_with": ["solid LuVO₃ from the Materials Project"], "adds_to_formation_energy_eV": 1.92}, "unpaired_electrons": {"+2": 0, "+1": 1, "0": 0, "-2": 0}, "capture_of_a_carrier": {"charge_before": -2, "captures": "hole", "zero_phonon_line_eV": 2.59, "relaxation_energy_eV": 1.17, "mean_phonon_energy_meV": 38, "huang_rhys_factor": 30.7, "classical_barrier_to_nonradiative_capture_eV": 0.44, "emission_peak_if_radiative_eV": 1.43, "emission_width_at_300_K_eV": 0.63}}, "structure": {"origin_choice": 2, "cell": {"a": 4.97, "c": 10.991}, "sites": [["Lu", "4a", 0, 0.25, 0.125], ["V", "4b", 0, 0.25, 0.625], ["O", "16f", 0.1502, 0.006, 0.2938]], "relaxed_in": "r²SCAN", "starting_structure": "a calculated one from the Materials Project"}, "ground_state": {"method": "r²SCAN", "program": "our DFT code", "energy_above_hull_meV_per_atom": 21, "magnetic_order": "none"}, "notes_on_the_results": {"notes": ["Aligned by the mean electrostatic potential, HSE06's valence-band top lies 0.71 eV below r²SCAN's, and its conduction-band bottom 0.56 eV above r²SCAN's, whose gap is 2.91 eV with the supercell's settings. Unless it is said below, a deep level stays put while those edges move, so its depth changes by that edge's shift.", "The level (0/−2) takes more than one electron at once (negative U), and there the charge −1 lies 0.18 eV higher.", "At a charge of −2, it has 2 V at 1.95 to 2.00 Å, 3 O at 2.27 to 2.33 Å and 2 Lu at 2.30 to 2.53 Å. At a charge of 0, it has 1 O at 1.48 Å. At a charge of +1, with one unpaired electron and 67% of the atoms' spin on two O, it has 1 O at 1.34 Å. At a charge of +2, it has 2 O at 1.36 to 1.63 Å, and one V atom has moved 0.7 Å away from it.", "From its element at 0 K, whatever else that would form, it costs 1.10 eV less.", "At a charge of −2 the defect can capture a hole from the valence-band top, which frees 2.59 eV. The atoms then move, by 4.1 amu^½ Å in mass-weighted distance, and give 1.17 eV to phonons, so the emission peaks at 1.43 eV. Of that relaxation, 0.28 eV is the correction for the cell's size, mostly for the ions' polarisation beyond it. The motion and its forces are only those within the cell. By the forces that set off that motion, the phonons' mean energy is 38 meV, and so the Huang–Rhys factor is 31. That makes the band 0.50 eV wide at half its height in the cold, and 0.63 eV at 300 K. The two states' parabolas cross 0.44 eV up, which is the classical barrier to capture without light. Any error in HSE06's gap passes into these energies. This capture is at the level (−1/−2), 2.59 eV above the valence-band top and 1.58 eV below the conduction-band bottom. That isn't among the levels above, since the state at a charge of −1 misses being stable by 0.18 eV where it comes nearest. In that state, with one unpaired electron and 83% of the atoms' spin on two O, it has 2 V at 1.89 to 2.07 Å, 1 O at 1.96 Å and 1 Lu at 2.26 Å. Stiff modes rule the phonons' mean energy, so the Huang–Rhys factor is a lower bound. The hole is taken from its band's edge, though by this method it first traps itself in this crystal, by 0.23 eV, which would lower the zero-phonon line by as much. In our tests in GaN, this method's emission peaks were 0.15 to 0.9 eV too low.", "The level (+2/+1) lies inside r²SCAN's own valence band, and would leave the gap if it moved with that edge to HSE06's. Each charge's spin was chosen at a k-point that splits degenerate levels, and in PBEsol unless another came close there, so a higher one may be the true one. Only its likeliest places were calculated, so a lower one may have been missed. Only the nearest neighbours are listed, so longer bonds may be left out. In such a compound of V, HSE06's gap may be too wide as well as too narrow, and the levels' depths err with it. The edges' error also passes into the formation energies of charged states, and of those with a shallow or localised carrier.", "The remaining notes are on the crystal's structure and ground state.", "The crystal's relaxation began in space group C2/c with 12 atoms in the primitive cell, and ended within 0.03 Å of the higher symmetry of space group I4_1/a.", "The crystal lies 21 meV per atom above another structure of this formula, a measured one (COD 9013518) in space group I4_1/amd."]}, "run_times": {"this_property": ["Our DFT code, r²SCAN single point (12 atoms, 75 k-points): 6 s on 4 vCPUs (AMD EPYC).", "Our DFT code, HSE06 single point with band energies (12 atoms, 75 k-points, bands at 2 k-points): 39 s on 16 vCPUs (AMD EPYC).", "Our DFT code, r²SCAN single point with band energies (12 atoms, 128 k-points, bands at 4 k-points): 9 s on 4 vCPUs (AMD EPYC).", "Our DFT code, r²SCAN DFPT Γ-point phonons, permittivity and Born charges with their ground state (12 atoms, 128 k-points, further k-points of its own for the field's response): 24 s on 16 vCPUs (AMD EPYC).", "pydefect, finite-size charge corrections, 26 runs: 2 to 4 s each on 4 vCPUs, summing to 61 s.", "Its runs, timed or not, include those on the perfect crystal, and any on an element, but not those behind its hull of competing phases."]}}